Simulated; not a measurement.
{"formula": "LiBr", "space_group": "Fm-3m", "property": "relaxed structure and ground state", "method": {"name": "r²SCAN+D4", "program": "dft", "in_general": "The crystal is relaxed with density functional theory in a plane-wave PAW code, using r²SCAN+D4, with spin. That is r²SCAN, a meta-GGA functional, with the D4 correction for dispersion forces. DFT starts from a learned potential's guess (PET-MAD or PET-OMat) where that lies near the starting structure, and from the starting structure too where the guess goes far. A few collinear magnetic orders are tried wherever a moment survives, and the relaxation keeps the starting symmetry unless such an order lowers it. All this is at 0 K, for perfectly ordered crystals, without zero-point energy, spin–orbit coupling or a Hubbard U. D4 adds an attraction between pairs of atoms, whose strength goes by their elements, their numbers of neighbours and their estimated charges, and a term for triples. For many elements the pairs' strength can change abruptly with the number of neighbours, which put steps of up to 40 meV per atom in the energies of their measured crystals as we scaled the cells. Such steps turned up with Be, Na, Mg, K, Ca, Cr, Mn, Fe, Co, Ni, Rb, Sr, Tc, Ru, Pd, In, Sn, Cs, Ba, Eu, Re, Os, Tl and Pb, though seldom with some of them. Smaller ones, of up to about 7 meV per atom, also turned up with some of the other elements, most often Mo and W."}, "values": {"volume_Å3_per_atom": 20.28, "density_g_per_cm3": 3.56, "formation_energy_eV_per_atom": -1.74, "band_gap_eV": 5.94, "least_direct_gap_eV": 5.94, "magnetic_order": "none"}, "structure": {"cell": {"a": 5.454}, "sites": [["Li", "4a", 0, 0, 0], ["Br", "4b", 0.5, 0.5, 0.5]], "relaxed_in": "r²SCAN+D4", "starting_structure": "a measured one from the Crystallography Open Database", "before_relaxation": {"space_group": "Fm-3m", "cell": {"a": 5.501}, "sites": [["Li", "4a", 0, 0, 0], ["Br", "4b", 0.5, 0.5, 0.5]]}}, "measured": ["Measured at an unlisted temperature: a = 5.501 Å (Wyckoff, Crystal Structures, volume 1, 1963; COD 9008664). The relaxed volume is 2.5% smaller."], "notes_on_the_results": {"notes": ["Relaxed LiBr: space group Fm-3m, 2 atoms in the primitive cell, 20.28 Å³ per atom, 3.56 g/cm³", "Neighbours: Li has 6 Br at 2.73 Å [LiBr₆ octahedron]. Br has 6 Li at 2.73 Å. The shortest Li–Li distance is 3.86 Å.", "Formation energy: −1.740 eV per atom, from bcc Li (space group Im-3m) and solid Br₂ (space group Cmce).", "Magnetism: no moments survive from a start with parallel spins.", "Band gap (r²SCAN+D4): 5.94 eV, direct, at Γ. The valence bands are as high at a point near k = (0.12, 0.12, 0), to within 0.01 eV. Here k is in the reciprocal axes of the conventional cell."]}, "run_times": {"this_calculation": ["r²SCAN+D4 single point, 2 runs (2 atoms): 1 s (6×6×6 k-mesh, spin-polarised) and 1 s (1,024 k-points) on 4 vCPUs (Intel Xeon).", "r²SCAN+D4 relaxation (2 atoms, 6×6×6 k-mesh, 3 steps): 2 s on 4 vCPUs (Intel Xeon).", "r²SCAN+D4 single point with band energies, 2 runs (2 atoms, 6×6×6 k-mesh): 1 s (bands at 9 k-points) and 2 s (bands at 69 k-points) on 4 vCPUs (Intel Xeon).", "Together these used 28 vCPU-seconds."]}}